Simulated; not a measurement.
{"formula": "GaAl2As3", "space_group": "Cc", "property": "point defect", "of": {"defect": "interstitial H"}, "method": {"name": "r²SCAN supercell at one k-point, searched from several starting structures in PBEsol, corrected for its size, and set against HSE06's band edges", "program": "VASP 6.6.1, with our DFT code for the band edges and the permittivity, and pydefect 0.10.1 for the correction", "known_error": "Hydrogen's levels were 0.07 eV from measured ones on average in eight semiconductors; formation energies were 0.5 eV off for Schottky and Frenkel pairs, nearly all in halides, and a like calculation of neutral oxygen vacancies was 0.8 eV off."}, "notes": ["Charges from +1 to −1 were calculated, in a supercell of 48 atoms whose images lie 10.6 Å apart. There, at one mean-value k-point, away from Γ, VASP relaxed eleven defect structures with PBEsol, and then, with r²SCAN, the best at each charge that the defect held. A relaxation stops, often at its first step in the second functional, once it is predicted to gain under 4 meV more in the first or 8 meV in the second, and that gain is counted. One that runs out of steps may have up to 50 meV left. The size correction (after Kumagai and Oba) uses a static permittivity of 11.2.", "H₂ is taken as no richer than at 1000 K and 1 bar, and all else is at 0 K.", "Only its likeliest places were calculated, so a lower one may have been missed. Only the nearest neighbours are listed, so longer bonds may be left out.", "The remaining notes are on the crystal's structure and ground state.", "The gap in r²SCAN is typically 20 to 30% too narrow, by our tests."], "structure": {"cell": {"a": 6.948, "b": 12.043, "c": 6.948, "beta": 109.41}, "sites": [["Ga", "4a", 0, 0.0831, 0], ["Al", "4a", 0.0001, 0.2499, 0.4999], ["Al", "4a", 0.4993, 0.0834, 0.4999], ["As", "4a", 0.3745, 0.4166, 0.1248], ["As", "4a", 0.3749, 0.2501, 0.6251], ["As", "4a", 0.3752, 0.0834, 0.125]], "relaxed_in": "r²SCAN", "starting_structure": "a calculated one from the Alexandria database"}, "values": {"host_band_gap_eV": 2.08, "stable_charges": [1, -1], "transition_levels": [{"charges": "+1/-1", "above_valence_band_eV": 0.91, "below_conduction_band_eV": 1.17}], "formation_energy_with_fermi_level_at_valence_band_top_eV": {"+1": 1.25, "0": 2.84, "-1": 3.08}, "formation_energy_with_fermi_level_in_mid_gap_eV": 2.04, "growth_for_these_energies": {"favours_the_defect": "most", "chemical_potentials_from_elements_at_0_K_eV": {"H": -0.71}, "in_equilibrium_with": ["H₂ gas at 1000 K and 1 bar"]}}, "ground_state": {"method": "r²SCAN", "program": "our DFT code", "energy_above_hull_meV_per_atom": 3, "magnetic_order": "none"}, "notes_on_the_results": {"notes": ["Aligned by the mean electrostatic potential, HSE06's valence-band top lies 0.21 eV below r²SCAN's, and its conduction-band bottom 0.08 eV above r²SCAN's, whose gap is 1.79 eV with the supercell's settings. Unless it is said below, a deep level stays put while those edges move, so its depth changes by that edge's shift.", "The level (+1/−1) takes more than one electron at once (negative U), and there the charge 0 lies 0.68 eV higher.", "At a charge of +1, it has 1 As at 1.51 Å and 1 Al at 1.82 Å. At a charge of −1, it has 1 Al at 1.78 Å."]}, "run_times": {"this_property": ["Our DFT code, r²SCAN single point (12 atoms, 36 k-points): 12 s on 4 vCPUs (AMD EPYC).", "Our DFT code, HSE06 single point with band energies (12 atoms, 36 k-points, bands at 1 k-point): 69 s on 16 vCPUs (AMD EPYC).", "Our DFT code, r²SCAN single point with band energies (12 atoms, 80 k-points, bands at 4 k-points): 15 s on 4 vCPUs (AMD EPYC).", "Our DFT code, r²SCAN DFPT Γ-point phonons, permittivity and Born charges with their ground state (12 atoms, 4×4×4 k-mesh, 6×6×6 k-mesh for the density and further k-points of its own for the field's response): 83 s on 16 vCPUs (AMD EPYC).", "pydefect, finite-size charge corrections, 11 runs: 2 to 3 s each on 4 vCPUs (AMD EPYC), summing to 25 s.", "Its runs, timed or not, include those on the perfect crystal, and any on an element, but not those behind its hull of competing phases."]}}